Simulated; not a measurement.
{"formula": "Zr6ON", "space_group": "R-3", "property": "electron–phonon coupling and superconductivity", "method": {"name": "Harmonic phonons and their coupling to the electrons by linear response in r²SCAN, without spin–orbit coupling, and then the isotropic Eliashberg equations, with an assumed μ* of 0.13, the conventional value (arXiv:cond-mat/9604124), which we take at the phonons' root mean square energy", "program": "dft", "known_error": "In our tests on 39 superconductors it gave 0.3 to 5.5 times the measured transition temperature, and typically 1.3 times, on 20 its λ was typically 1.5 times the value inferred from experiment, and a few metals that hardly superconduct, or don't, got transitions of up to 12 K."}, "notes": ["The mesh of phonons stands for a supercell 11 Å wide. The electrons' smearing of 0.4 eV, with which the phonons were calculated, can hide a weak charge-density wave. For the sums over the Fermi surface, the phonons and their coupling were interpolated onto a much denser mesh.", "A transition temperature of zero means that none was found down to 0.1 K.", "Our own script gets the gap at 0 K, which is Δ and not 2Δ, from the isotropic transition by Mitrović's fit, the coherence length from that gap, and the penetration depth from λ and the plasma energy, as means over directions for a crystal without defects."], "caution": "Some of these results are doubtful; see the notes after them.", "structure": {"cell": {"a": 5.658, "c": 15.695}, "sites": [["Zr", "18f", 0.0033, 0.3473, 0.2495], ["O", "3a", 0, 0, 0], ["N", "3b", 0, 0, 0.5]], "relaxed_in": "r²SCAN", "starting_structure": "a calculated one from the Alexandria database"}, "values": {"electron_phonon_coupling_lambda": 0.35, "lambda_by_the_element_that_moves": {"Zr": 0.3, "O": 0.02, "N": 0.02}, "three_lowest_branches_share_of_lambda_percent": 18, "most_strongly_coupled_share_of_the_zone_that_gives_half_of_lambda_percent": 45, "superconducting_temperature_K": 0.11, "superconducting_temperature_at_other_mu_star_K": {"0.10": 0.36, "0.16": 0}, "superconducting_temperature_anisotropic_K": 0.12, "superconducting_temperature_by_mcmillans_formula_K": 0.12, "superconducting_temperature_by_allen_and_dynes_formula_K": 0.12, "superconducting_gap_meV": 0.017, "london_penetration_depth_nm": 90, "coherence_length_nm": 2700, "sommerfeld_coefficient_with_phonon_enhancement_mJ_per_K2_per_mol_of_formula_units": 14, "states_of_both_spins_at_fermi_level_per_eV_per_atom": 0.54, "plasma_energy_eV": 2.5, "root_mean_square_fermi_speed_1e6_m_per_s": 0.29, "coupling_weighted_logarithmic_mean_phonon_energy_meV": 21, "coupling_weighted_root_mean_square_phonon_energy_meV": 27, "lambda_times_mean_square_phonon_energy_meV2": 250, "phonon_energy_below_which_half_of_lambda_lies_meV": 20, "highest_phonon_energy_meV": 63}, "ground_state": {"method": "r²SCAN", "program": "dft", "energy_above_hull_meV_per_atom": 0, "magnetic_order": "none"}, "notes_on_the_results": {"notes": ["The anisotropic transition temperature is from equations that let the gap vary over the Fermi surface, and follow the density of states away from the Fermi level. At a quarter of that temperature, the middle 90% of the states at the Fermi level have gaps of 0.011 to 0.022 meV, a spread of 58% of their mean. With a transition under 1 K, that spread is unsure, and isn't among the values.", "With an eighth of the points on the mesh for the Fermi surface, λ comes out within 1%, and the transition within 0.1 K. The full mesh's density of states is within 3% of the converged one. The phonons' own mesh wasn't refined."]}, "run_times": {"this_property": ["r²SCAN single point, 2 runs (8 atoms): 6 s (4×4×4 k-mesh) and 27 s (9×9×9 k-mesh) on 4 vCPUs (Intel Xeon).", "r²SCAN relaxation (8 atoms, 320 k-points, 2 steps): 8 s on 16 vCPUs (Intel Xeon).", "r²SCAN DFPT electron–phonon coupling with its ground state, Boltzmann resistivity and Eliashberg equations (8 atoms, 6×6×6 k-mesh, 2×2×2 q-mesh, 16×16×16 fine k- and q-mesh): 16 min on 60 vCPUs (Intel Xeon).", "Together these used 16 vCPU-hours."]}}